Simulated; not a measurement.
{"formula": "C32H26N2", "space_group": "P-1", "property": "electric field gradients and quadrupole couplings", "method": {"name": "r²SCAN+rVV10", "program": "dft", "known_error": "In our tests on 74 crystals, 83 quadrupole couplings of various elements lay typically 10% from the measured ones, and within 25% four times in five, though small ones can be far off."}, "notes": ["The gradients are for atoms at rest. Vzz is the tensor's principal value of largest size. A coupling is the size of eQVzz/h, for the isotope's tabulated quadrupole moment Q (Stone, IAEA, INDC(NDS)-0833, 2021). A site's number counts its element's sites in the structure's order.", "Our tests had no ²H, and no ¹⁴N in a molecule. Where water or a CH₃, NH₃ or NH₄ group turns, a measured coupling is an average, and can be far smaller.", "The remaining notes are on the crystal's structure and ground state.", "In a crystal of molecules, the gap in r²SCAN+rVV10 was typically 35 to 45% narrower than by G₀W₀ in our tests."], "values": {"sites": {"C1": {"Vzz_1e21_V_per_m2": 3.05, "asymmetry": 0.09}, "C2": {"Vzz_1e21_V_per_m2": 3.0, "asymmetry": 0.13}, "C3": {"Vzz_1e21_V_per_m2": 2.84, "asymmetry": 0.21}, "C4": {"Vzz_1e21_V_per_m2": 3.0, "asymmetry": 0.14}, "C5": {"Vzz_1e21_V_per_m2": 2.92, "asymmetry": 0.15}, "C6": {"Vzz_1e21_V_per_m2": 3.07, "asymmetry": 0.1}, "C7": {"Vzz_1e21_V_per_m2": 3.01, "asymmetry": 0.08}, "C8": {"Vzz_1e21_V_per_m2": 2.36, "asymmetry": 0.53}, "C9": {"Vzz_1e21_V_per_m2": 3.15, "asymmetry": 0.14}, "C10": {"Vzz_1e21_V_per_m2": 3.12, "asymmetry": 0.06}, "C11": {"Vzz_1e21_V_per_m2": 2.75, "asymmetry": 0.13}, "C12": {"Vzz_1e21_V_per_m2": 3.03, "asymmetry": 0.12}, "C13": {"Vzz_1e21_V_per_m2": 3.2, "asymmetry": 0.2}, "C14": {"Vzz_1e21_V_per_m2": 3.16, "asymmetry": 0.14}, "C15": {"Vzz_1e21_V_per_m2": 2.53, "asymmetry": 0.47}, "C16": {"Vzz_1e21_V_per_m2": 3.36, "asymmetry": 0.04}, "H1": {"Vzz_1e21_V_per_m2": 2.89, "asymmetry": 0.06, "isotope": "2H", "quadrupole_coupling_size_MHz": 0.2, "highest_NQR_line_MHz": 0.153}, "H2": {"Vzz_1e21_V_per_m2": 2.88, "asymmetry": 0.07, "isotope": "2H", "quadrupole_coupling_size_MHz": 0.199, "highest_NQR_line_MHz": 0.153}, "H3": {"Vzz_1e21_V_per_m2": 2.85, "asymmetry": 0.06, "isotope": "2H", "quadrupole_coupling_size_MHz": 0.197, "highest_NQR_line_MHz": 0.151}, "H4": {"Vzz_1e21_V_per_m2": 2.86, "asymmetry": 0.07, "isotope": "2H", "quadrupole_coupling_size_MHz": 0.198, "highest_NQR_line_MHz": 0.152}, "H5": {"Vzz_1e21_V_per_m2": 2.87, "asymmetry": 0.06, "isotope": "2H", "quadrupole_coupling_size_MHz": 0.198, "highest_NQR_line_MHz": 0.152}, "H6": {"Vzz_1e21_V_per_m2": 2.83, "asymmetry": 0.06, "isotope": "2H", "quadrupole_coupling_size_MHz": 0.195, "highest_NQR_line_MHz": 0.149}, "H7": {"Vzz_1e21_V_per_m2": 2.81, "asymmetry": 0.06, "isotope": "2H", "quadrupole_coupling_size_MHz": 0.194, "highest_NQR_line_MHz": 0.149}, "H8": {"Vzz_1e21_V_per_m2": 2.89, "asymmetry": 0.05, "isotope": "2H", "quadrupole_coupling_size_MHz": 0.2, "highest_NQR_line_MHz": 0.153}, "H9": {"Vzz_1e21_V_per_m2": 2.86, "asymmetry": 0.06, "isotope": "2H", "quadrupole_coupling_size_MHz": 0.197, "highest_NQR_line_MHz": 0.151}, "H10": {"Vzz_1e21_V_per_m2": 2.87, "asymmetry": 0.06, "isotope": "2H", "quadrupole_coupling_size_MHz": 0.198, "highest_NQR_line_MHz": 0.151}, "H11": {"Vzz_1e21_V_per_m2": 2.85, "asymmetry": 0.04, "isotope": "2H", "quadrupole_coupling_size_MHz": 0.197, "highest_NQR_line_MHz": 0.15}, "H12": {"Vzz_1e21_V_per_m2": 2.86, "asymmetry": 0.06, "isotope": "2H", "quadrupole_coupling_size_MHz": 0.198, "highest_NQR_line_MHz": 0.151}, "H13": {"Vzz_1e21_V_per_m2": 2.85, "asymmetry": 0.06, "isotope": "2H", "quadrupole_coupling_size_MHz": 0.197, "highest_NQR_line_MHz": 0.15}, "N": {"Vzz_1e21_V_per_m2": -10.0, "asymmetry": 0.16, "Vzz_axis": "at 45° to its shortest bond (to C)", "isotope": "14N", "quadrupole_coupling_size_MHz": 4.95, "highest_NQR_line_MHz": 3.92}}}, "structure": {"cell": {"a": 8.274, "b": 9.036, "c": 8.945, "alpha": 78.37, "beta": 65.99, "gamma": 66.69}, "sites": [["C", "2i", 0.0185, 0.3931, 0.3497], ["C", "2i", 0.0429, 0.9577, 0.8437], ["C", "2i", 0.0718, 0.2322, 0.406], ["C", "2i", 0.1094, 0.9041, 0.0914], ["C", "2i", 0.1324, 0.4418, 0.2007], ["C", "2i", 0.1527, 0.8615, 0.9348], ["C", "2i", 0.2376, 0.1196, 0.3115], ["C", "2i", 0.2994, 0.3291, 0.1053], ["C", "2i", 0.3245, 0.2427, 0.7948], ["C", "2i", 0.3412, 0.1952, 0.6492], ["C", "2i", 0.3504, 0.1677, 0.1611], ["C", "2i", 0.406, 0.702, 0.5002], ["C", "2i", 0.4207, 0.3796, 0.9449], ["C", "2i", 0.4216, 0.6546, 0.3557], ["C", "2i", 0.4421, 0.3202, 0.7941], ["C", "2i", 0.4747, 0.2235, 0.5013], ["H", "2i", -0.0168, 0.1947, 0.523], ["H", "2i", 0.0755, 0.9246, 0.722], ["H", "2i", 0.1112, 0.5181, 0.5781], ["H", "2i", 0.0917, 0.5673, 0.1573], ["H", "2i", 0.195, 0.8294, 0.1626], ["H", "2i", 0.2182, 0.2214, 0.909], ["H", "2i", 0.2719, 0.7538, 0.8845], ["H", "2i", 0.2486, 0.1367, 0.6514], ["H", "2i", 0.2802, -0.0059, 0.3543], ["H", "2i", 0.3025, 0.6782, 0.615], ["H", "2i", 0.3325, 0.5934, 0.3555], ["H", "2i", 0.4809, 0.0802, 0.0883], ["H", "2i", 0.4851, 0.188, 0.388], ["N", "2i", 0.49, 0.524, 0.0725]], "relaxed_in": "r²SCAN+rVV10", "starting_structure": "a measured one from the Crystallography Open Database"}, "ground_state": {"method": "r²SCAN+rVV10", "program": "dft", "energy_above_hull_meV_per_atom": 190, "magnetic_order": "none"}, "notes_on_the_results": {"notes": ["By Löwdin's projections, N's p orbital along the axis of Vzz holds 1.56 electrons, and the two across it 1.10 each on average. These counts move charge from anions to cations, so they compare only between sites with like neighbours, and to about 0.03 electron. In our tests such counts followed large changes of a gradient, but not always those of about 10%.", "The remaining notes are on the crystal's structure and ground state.", "Its volume ends 7% smaller than in the measured structure from which it began. The calculation leaves out thermal and zero-point expansion."]}, "run_times": {"this_property": ["r²SCAN+rVV10 single point with electric field gradients (60 atoms, 80 k-points): 23 s on 16 vCPUs (AMD EPYC).", "r²SCAN+rVV10 single point (60 atoms, 80 k-points): 38 s on 16 vCPUs (AMD EPYC).", "Together these used 16 vCPU-minutes."]}}